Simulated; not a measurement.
{"formula": "Ti2VAl", "space_group": "Cmcm", "property": "optical response and colour of a metal", "method": {"name": "r²SCAN", "program": "dft", "known_error": "In our tests on 21 metals, its reflectance near 633 nm missed the measured one by 4 percentage points in the median, but by 19 to 28 in copper, TiN and AuAl₂, and in an earlier test by 38 in VN."}, "notes": ["The spectrum is that of independent particles, without local fields or spin–orbit coupling. The free electrons' damping isn't calculated, but taken as 0.1 eV. The transitions between bands are smeared by 0.1 eV, and their lifetimes, which would smooth peaks and dips, are left out.", "A reflectance is a flat surface's at normal incidence, and the colour is that of its mirror reflection in daylight. They and ε are means over polarisations. The film is free-standing and has that mean ε, and the sunlight is AM1.5G. The sphere is far smaller than the wavelength, and a value for a range is a mean over photon energy.", "These are the figures of the magnetic order that is given, and can change much with that order. The plasma energy and colour can be far off if the moments are false.", "The lowest plasmon is taken as the first energy at which ε₁ rises through zero with an ε₂ under 2, or under 5 if that zero is sharp. The strongest peak of energy loss can lie far higher. Over 8 eV ε₁ often grazes zero, so the plasmon can be many eV wide, and another zero could have counted. Its energy hasn't been tested against measurement.", "The remaining notes are on the crystal's structure and ground state.", "r²SCAN can give a metal moments that are too large, or that the real one lacks, and can choose the wrong order."], "values": {"unscreened_plasma_energy_of_free_electrons_eV": 2.11, "least_unscreened_plasma_energy_over_polarisations_eV": 1.99, "polarisation_of_plasmon_and_onset": "along b", "lowest_plasmon_eV": 16.85, "interband_onset_eV": null, "reflectance_percent": {"450 nm": 55, "550 nm": 53, "633 nm": 55, "650 nm": 55}, "permittivity_at_633_nm": {"ε1": 6.4, "ε2": 26}, "interband_ε2": {"0.5 eV": 45, "0.75 eV": 35, "1 eV": 28, "1.25 eV": 26, "1.5 eV": 26, "2 eV": 26, "3 eV": 20, "5 eV": 7.5}, "colour_CIELAB": {"L*": 78, "a*": 2, "b*": -1, "C*": 2}, "sunlight_absorbed_by_an_opaque_piece_percent": 45, "daylight_through_a_10_nm_film_percent": 18, "width_of_hyperbolic_range_eV": 0.0, "absorption_of_a_small_sphere_in_water_um2_per_um3": {"400 to 700 nm": 11, "700 to 1350 nm": 4.0}, "mean_interband_ε2_from_800_to_2500_nm": 31}, "structure": {"cell": {"a": 6.139, "b": 9.247, "c": 4.529}, "sites": [["Ti", "8g", 0.2454, 0.1064, 0.25], ["V", "4c", 0, 0.3633, 0.25], ["Al", "4c", 0, 0.8469, 0.25]], "relaxed_in": "r²SCAN", "starting_structure": "a guess, made by putting other elements into another crystal's structure, and relaxing or resizing it with learned potentials"}, "ground_state": {"method": "r²SCAN", "program": "dft", "energy_above_hull_meV_per_atom": 3, "magnetic_order": "ferromagnetic"}, "notes_on_the_results": {"notes": ["The free electrons' plasma energy is 2.11 eV (2.1 along a, 2.2 along b and 2.0 along c). The plasmon is given for light polarised along b, where the crystal conducts best. That polarisation's ε₁ first rises through zero at 0.37 eV, but with an ε₂ of 57 that is too damped to count as a plasmon. The lowest zero that is sharp, or has little loss, is the plasmon at 16.85 eV.", "For light polarised along b, the ε₂ of the transitions between bands is already over 1 at 0.3 eV, the lowest energy that is looked at, so no onset is given. A clear window, in which it stays under 1 just above the plasmon, is looked for only where the plasmon lies under 5 eV.", "At 633 nm, depending on the polarisation, it reflects 53% along a, 54% along b and 57% along c, a contrast of 4 points.", "The absorption of a small sphere of it in water has no strong, clear peak between 0.5 and 5 eV, but rises to 70 μm² per μm³ by 5 eV. The sphere's plasmon needs ε₁ near −3.5 and a small ε₂.", "From 6.41 eV to 6.83 eV, ε₁ is negative for one polarisation and positive for another, and that is the widest of several such stretches. But to count as hyperbolic it has to be larger in size than ε₂ in both, and no such range is 0.05 eV wide. Within that stretch it comes nearest at 6.60 eV, where ε is 0.28 + 5.1i along a, −0.97 + 6.6i along b and −0.09 + 7.3i along c."]}, "run_times": {"this_property": ["r²SCAN single point with independent-particle optics (8 atoms, 672 k-points, 336-point k-mesh for the optics, 111 bands, k·p interpolation between the k-points, spin-polarised): 52 s on 16 vCPUs (Intel Xeon)."]}}